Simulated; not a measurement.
{"fragment": "Hf(N(CH3)2)(NH3)", "formula": "HfC2H9N2", "face": "HfN(100)", "about": "Part of a network of reactions for the thermal atomic layer deposition of HfN on itself. The slab was cut from the crystal at rev-vdW-DF2's lattice (a = 4.529 Å), and is 6.9 Å thick, with its lowest 50% of atoms held and Hf and N outermost. In rev-vdW-DF2 it had the lowest surface energy of 6 endings with the film's own formula, of 6 low-index faces that aren't polar, each in its smallest cell. In rev-vdW-DF2's tests of this slab with Cl, CO and an adatom, a finer k-mesh than the energies' moved an energy of adsorption by up to 0.02 eV (1.1%), a wider cell (where the site was the same) by 0.01 eV (0.6%), and more held layers by 0.07 eV (3.0%), where the percentages are of those energies' mean size. Its low work function can bring the program's warning of density in the vacuum, but 7.5 Å more vacuum moved the energies of NH₃, NH₂ and Br by at most 0.001 eV (0.1% of their binding). Vibrations are taken on a rigid slab, so by the reduced mass the stretch of a bond to one of its N, other than H's, can be a quarter or more too low.", "method": "Plane-wave PAW DFT. rev-vdW-DF2 made the structures and vibrations, from starts that learned potentials proposed, and r²SCAN+rVV10, optB88-vdW and RPBE are single points on those structures. optB88-vdW is close kin to rev-vdW-DF2, so their agreement shows little, and RPBE has no dispersion, so it binds large fragments too weakly. A star marks what is adsorbed. Each fragment is alone in its cell on a clean face, where a film that grows is crowded and rough. Energies are electronic, with no zero-point energy unless they say so. The slab is Hf40N40, with its lowest 40 atoms held, in a cell of 1.03 nm² by 25 Å, with a dipole correction. Its k-mesh is 2×2 shifted for structures and 3×3 for energies, which are extrapolated from a Gaussian smearing of 0.2 eV. Each energy had a search for lower electronic states. rev-vdW-DF2's also tested for a magnet, and the other methods have spin only where it found one. Free molecules and solids were relaxed in rev-vdW-DF2 too, in cells and meshes of their own, and each method has one cutoff for them and the slab. Atoms count as bonded within 1.22 times the sum of their covalent radii plus 0.1 Å, and hollows of different stacking aren't told apart. Wavenumbers are with the slab held still, so by the reduced mass the stretch of a bond to one of its atoms is too low, by up to about half where that atom is much the lighter.", "search": "The learned potential PET-MAD relaxed 112 starts, which were made by docking it at random sites. It then tried 96 changes to the lowest. Another learned potential relaxed 144 more starts. DFT relaxed 3 of the proposed structures.", "known_errors": ["Against 9 binding energies of H, O and small molecules on Ru, Rh and Ir, derived from measurements, the mean absolute error was 0.33 eV (29% of the mean size) in rev-vdW-DF2, 0.49 (43%) in r²SCAN+rVV10, 0.33 (29%) in optB88-vdW and 0.29 (25%) in RPBE. In rev-vdW-DF2, all of them were too strong. RPBE's error is mostly that of NH₃ and two alkanes, which it binds too weakly or not at all. In rev-vdW-DF2, 7 differences between them of over 0.2 eV (0.61 on average) were 25% off, and 100% had the right sign. So rev-vdW-DF2 missed our pass mark (0.2 eV and 25%, with differences under 50% off and 85% right in sign). Trends between faces are barely tested. No measured case had a halogen, a precursor or a large ligand, or was on Mo or a compound.", "In all 26 whole reactions that were checked against tabulated enthalpies (of metal halides, carbonyls and RuO₄), all four methods put the way from the gaseous precursor to the film too far uphill, by a mean 1.6 to 1.9 eV a molecule (47% to 57% of the mean size). Their spread doesn't show this error, and how it's shared among the steps is unknown.", "A random 75 early fragments were searched again, about three times as hard and from another seed. In rev-vdW-DF2 that found a state over 0.1 eV lower (3% of a mean formation energy) in 6 of them, by at most 0.8 eV. The larger ones among them had had about 50 to 65 starts on PET-MAD, where later ones have 112."], "first_starts_that_became_something_else_on_PET-MAD": {"Hf(N(CH3)2)* + NH3*": 6}, "formation_energy_eV": {"reaction": "Hf(solid) + 2 CH4(g) + 2 NH3(g) → Hf(N(CH3)2)(NH3)* + 2.5 H2(g)", "rev-vdW-DF2": 0.81, "r²SCAN+rVV10": 0.8, "optB88-vdW": 0.57, "RPBE": 2.48, "range": "1.91 eV, 164% of their mean size (0.24 eV without RPBE)", "signs": "agree"}, "in_rev-vdW-DF2": {"bonded": "Hf to 4 Hf and 1 N; N to 1 Hf", "bonds_to_the_slab_Å": {"Hf1–N(s)": [2.13], "Hf1–Hf(s)": [3.1, 3.12, 3.13, 3.15], "N6–Hf(s)": [2.31]}, "own_bonds_Å": {"Hf1–N6": 2.2, "C2–N6": 1.47, "N6–C7": 1.47, "Hf1–N11": 2.33}, "bader_charge_e": 0.08, "bader_charges_e": {"Hf1": 0.95, "C2": 0.29, "N6": -1.22, "C7": 0.29, "N11": -1.17}, "work_function_eV": {"clean": 2.87, "with_it": 2.09}, "d_band_centre_of_the_bonded_atoms_when_clean_eV": 1.44, "largest_move_of_a_slab_atom_Å": 0.12, "wavenumbers_cm-1": "36 56 67 79 82 90 121 140 149 227 237 242 259 320 375 437 460 474 880 1021 1058 1098 1109 1132 1194 1361 1384 1406 1420 1433 1446 1535 1546 2799 2807 2860 2864 2979 2985 3125 3301 3370", "structure_Å": "Hf1 0.00 0.00 2.08; C2 -0.17 -2.98 2.94; H3 -0.58 -4.00 2.75; H4 -0.14 -2.85 4.04; H5 0.86 -2.95 2.55; N6 -0.99 -1.96 2.29; C7 -2.31 -1.92 2.94; H8 -2.86 -2.88 2.76; H9 -2.22 -1.81 4.04; H10 -2.91 -1.09 2.54; N11 0.67 1.20 3.96; H12 1.40 0.77 4.55; H13 1.09 2.01 3.47; H14 -0.08 1.56 4.57; Hf(s) 2.06 -1.01 -0.03; Hf(s) -1.03 -2.03 -0.02; Hf(s) 1.03 2.08 -0.05; Hf(s) -2.05 1.06 -0.03; N(s) 0.00 0.01 -0.04"}, "run_times": ["a search for a fragment's poses with the learned potential PET-MAD (94 atoms): 937 s on 16 vCPUs (Intel Xeon).", "relaxations with a learned potential, and not DFT (94 atoms): 17 s on one shared H100.", "rev-vdW-DF2 relaxation of a slab, 4 runs (80 to 94 atoms): 41 to 1,827 s each on 16 vCPUs (AMD EPYC, Intel Xeon).", "rev-vdW-DF2 single point on a slab, with a search for lower electronic states, 3 runs (80 to 94 atoms): 50 to 650 s each on 16 vCPUs (AMD EPYC, Intel Xeon).", "r²SCAN+rVV10 single point on a slab, with a search for lower electronic states, 2 runs (80 to 94 atoms): 185 to 235 s each on 16 vCPUs (AMD EPYC).", "optB88-vdW single point on a slab, with a search for lower electronic states, 2 runs (80 to 94 atoms): 68 to 98 s each on 16 vCPUs (AMD EPYC).", "RPBE single point on a slab, with a search for lower electronic states, 2 runs (80 to 94 atoms): 60 to 107 s each on 16 vCPUs (AMD EPYC).", "rev-vdW-DF2 force constants of an adsorbate by finite differences in the DFT code, 3 runs (94 atoms): 1,057 to 1,459 s each on 16 vCPUs (AMD EPYC, Intel Xeon)."]}